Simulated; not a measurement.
{"film": "amorphous Ga–Zn oxide (Ga:Zn = 1:1)", "defect": "an oxygen vacancy", "method": "Plane-wave PAW DFT in VASP 6.6.1, with the potentials In_d, Ga_d_GW, Zn, O and H, at 450 eV, in a periodic amorphous cell of about 72 metal atoms, made self-consistent at the one k-point (¼, ¼, ¼). Each run begins with a rough one in PBEsol, which in a charged cell gives a BRMIX warning, as it starts from neutral atoms. Every run is a single point at a structure that r²SCAN relaxed in our DFT code, in a cell that a learned potential had quenched. A defect's structure is a minimum from a search about one site. It needn't be the lowest there, nor its charge the stable one. The cell has one defect for about 100 O, and a uniform background cancels any charge. Its O are matched to the perfect film's by the least movement, which also names any vacant site, and a distance from the defect is from the nearest of that site and its H. r²SCAN and LAK are meta-GGAs, and HSE06 is a screened hybrid. A quadrupole coupling, as NMR sees it, is C_Q = eQV_zz/h, where V_zz is the largest principal value in size of the electric field gradient at the nucleus, with the atoms at rest and no spin. η is that tensor's asymmetry, from 0 to 1, and near 1 the sign of C_Q means little. Q is 2.85783 for ²H, −25.58 for ¹⁷O, 772 for ¹¹⁵In, 107 for ⁷¹Ga and 122 for ⁶⁷Zn, in mb (Pyykkö, Mol. Phys. 116, 1328, 2018), the last good to 8%. The cores are frozen, so their polarisation is left out. The atoms described are any H, any hydroxyl's O, the nearest metal to any H on metal and, where electrons are trapped, the nearby metal or pair of metals whose spheres gain most s electrons in r²SCAN. Beside an H, those must also match the metals that hold the electrons in our DFT code. If that leaves no O or no metal, the most changed one is added, which is that within 4 Å whose 1s level the defect moves most, up or down. In, Ga and Zn count as bonded to O within 2.65, 2.35 and 2.5 Å, and to H within 2.45, 2.2 and 2.25, and H to O within 1.3.", "film's_making": "The film is modelled by 8 cubic, periodic and stoichiometric cells of 162 atoms, with no surface and no hydrogen of their own. A learned potential cooled each from a melt, at 10 K/ps from 1,900 to 700 K, at no pressure. r²SCAN relaxed the cells to zero pressure, though a cube keeps a shear stress of about 1 GPa, and aged them: it put a vacancy (neutral, and +2) or a proton at each O, or a hydride beside each metal atom, relaxed, undid that and relaxed again, and kept any form that was over 0.04 eV lower with no O–O or metal–metal bond. A wider search can still find lower ones. A sputtered or ALD film isn't made so, and its structure may differ.", "known_errors": "Against PySCF's r²SCAN with all electrons in 11 small molecules, the gradients at In, Ga and Zn were on average 10 to 12% too small with the usual potentials, and 2 to 4% with semicore ones, which free the next s and p shells. With either they were about 4% too small at O, and 3% too large at H. In four cells of amorphous InGaZnO₄, semicore potentials raised In's by 10%, Ga's by 9% and Zn's by 4%. No value here is corrected for that. In five defects' cells with the usual potentials, a cutoff of 600 eV or four k-points moved an element's in r²SCAN by under 1% on average. No larger cell was tried, and no second code has repeated a film.", "lab_check": "Against seven measured couplings of Zn, Ga and O in crystalline oxides and hydroxides, r²SCAN's median miss was 20%, which misses our bar of 15%, LAK's 20% and HSE06's 18%. r²SCAN's were 20 to 26% too small at three Ga, 43% at the one Zn, and up to 17% too large at three O. With semicore potentials, which we tried afterwards, its median miss was 18%. We found none at In or H, or in a film.", "series": "Quadrupole couplings: oxygen vacancies in amorphous Ga–Zn oxide (Ga:Zn = 1:1)", "cell": {"name": "cell 1, site 110", "atoms_with_no_defect": "Ga36 Zn36 O90", "side_Å": 12.61, "film's_density_g/cm³": 5.17}, "charge": "+2", "metals_about_the_vacant_site_in_the_perfect_film": "GaZn3", "atoms_within_4_Å_of_the_defect_or_described_below,_by_their_numbers_in_this_cell,_xyz_in_Å": "the vacant site: 0.00 0.00 0.00; Zn 57: -0.06 1.10 1.70; O 73: -1.82 1.19 0.68; Zn 52: 1.80 -0.68 -1.34; Zn 40: -1.38 -1.82 -0.92; O 149: 0.80 -2.29 -1.18; O 75: 0.38 2.75 0.50; O 136: -2.23 -1.60 0.84; O 155: 0.95 -0.02 -2.90; O 94: 0.19 -2.65 1.66; O 97: -0.61 -0.10 3.08; Ga 12: -1.46 2.79 -0.09; O 127: -1.92 -0.79 -2.41; Ga 10: -3.18 -0.03 0.60; O 92: -0.97 2.54 -1.83; Ga 16: -1.24 -1.80 2.48; O 123: 3.33 -0.17 -0.51; O 80: 1.71 1.67 2.55; Zn 51: 0.96 3.19 -1.47; Ga 28: 0.39 -3.69 0.07; Ga 32: -0.57 -0.86 -3.63", "about_this_form": ["The film doesn't go back once this defect is undone, so its changes include a lasting rearrangement."], "nuclei": [{"nucleus": "¹⁷O of atom 73", "is": "the most changed O within 4 Å", "neighbours_(and_how_many_O_each_metal_has)": "Ga at 1.81 Å (4 O), Ga at 1.83 Å (4 O), Zn at 2.04 Å (4 O)", "from_the_defect_Å": 2.28, "in_the_perfect_film": "Ga at 1.78 Å (4 O), Ga at 1.78 Å (4 O)", "moved_from_there_Å": 0.8, "in_the_perfect_film_in_r²SCAN": {"C_Q_MHz": -4.97, "η": 0.89}, "C_Q_MHz": {"r²SCAN": 5.69, "LAK": 5.32, "HSE06": 5.87}, "η": {"r²SCAN": 0.53, "LAK": 0.51, "HSE06": 0.56}}, {"nucleus": "⁶⁷Zn of atom 52", "is": "the most changed metal within 4 Å", "neighbours": "O at 1.81, 1.90 and 1.90 Å; nearest metal Zn at 2.92 Å", "from_the_defect_Å": 2.35, "in_the_perfect_film": "O at 1.87, 1.95, 1.96 and 1.97 Å; nearest metal Zn at 3.02 Å", "moved_from_there_Å": 0.41, "in_the_perfect_film_in_r²SCAN": {"C_Q_MHz": -18.8, "η": 0.23}, "C_Q_MHz": {"r²SCAN": 55.3, "LAK": 56.2, "HSE06": 56.2}, "η": {"r²SCAN": 0.47, "LAK": 0.45, "HSE06": 0.53}}], "other_atoms_within_4_Å": {"columns": "the atom (and its neighbours), its distance from the defect in Å, C_Q in MHz in the perfect film in r²SCAN, the same here in r²SCAN, LAK and HSE06, and η here in r²SCAN", "rows": ["Zn 57 (4 O) 2.03 -17.2 52.6 53.7 52.7 0.18", "Zn 40 (4 O) 2.47 20.6 32.8 33.4 33.3 0.72", "O 149 (Ga2Zn2, was Ga2Zn) 2.69 4.02 2.90 2.77 3.02 0.32", "O 75 (Ga2Zn2, was Ga2Zn) 2.82 -5.05 -3.66 -3.44 -3.83 0.85", "O 136 (Ga2Zn2) 2.87 -2.96 2.70 2.48 2.84 0.40", "O 155 (Ga2Zn) 3.05 5.28 5.15 4.71 5.37 0.46", "O 94 (Ga2Zn) 3.13 -4.95 5.00 4.62 5.21 0.81", "O 97 (GaZn3) 3.15 -2.43 -2.30 -2.15 -2.44 0.64", "Ga 12 (4 O) 3.15 -20.7 17.5 17.4 17.9 0.93", "O 127 (Ga2Zn) 3.18 5.59 5.55 5.15 5.75 0.18", "Ga 10 (4 O) 3.24 -15.4 17.9 17.7 18.6 0.51", "O 92 (Ga2Zn) 3.27 5.71 6.79 6.44 6.94 0.22", "Ga 16 (4 O) 3.31 -22.6 -27.9 -28.0 -29.3 0.44", "O 123 (Zn3) 3.37 4.13 3.99 3.61 4.18 0.17", "O 80 (GaZn3) 3.50 1.84 1.17 -1.11 1.23 0.94", "Zn 51 (4 O, was 5 O) 3.64 -14.8 21.2 21.8 21.5 0.34", "Ga 28 (4 O, was 5 O) 3.71 -25.9 -28.1 -28.2 -29.3 0.30", "Ga 32 (4 O) 3.77 -23.0 -25.3 -25.4 -26.4 0.54"]}, "run_times": ["r²SCAN ground state, with core levels and field gradients, in VASP, 2 runs (161 to 162 atoms): 459 to 800 s each on 16 vCPUs (AMD EPYC, Intel Xeon).", "LAK ground state, with core levels and field gradients, in VASP (161 atoms): 559 s on 16 vCPUs (AMD EPYC).", "HSE06 ground state, with core levels and field gradients, in VASP (161 atoms): 3,909 s on 16 vCPUs (AMD EPYC)."]}